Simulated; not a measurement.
{"formula": "ZrTi2Ni2Pd2As4", "space_group": "Pm", "property": "Bader charges", "method": {"name": "r²SCAN, with Bader's analysis of the density", "program": "our DFT code", "known_error": "In our tests on over 100 crystals, our DFT code's and VASP's mean charges of an element differed by 0.01 e in the median, and by about 0.3 e at most, in perchlorates, where our DFT code's match a calculation with all the electrons."}, "notes": ["Sites are numbered by element in the order of the structure's list, and are given only where an element's atoms differ by 0.05 e or more.", "A Bader charge is not an oxidation state: in a salt it's usually smaller, and in an alloy it also counts how the atoms share the space.", "Our own script averages the atoms' charges, and gives any maximum of the density on a bond between two like atoms of a non-metal or metalloid to those atoms.", "Electrons between the atoms, as in an electride, count as an atom's unless the density has a maximum there."], "structure": {"cell": {"a": 6.371, "b": 3.783, "c": 7.387, "beta": 91.23}, "sites": [["Zr", "1a", 0, 0, 0], ["Ti", "1a", 0.4976, 0, 0.1418], ["Ti", "1b", 0.5599, 0.5, 0.5022], ["Ni", "1a", 0.8919, 0, 0.3705], ["Ni", "1b", 0.1723, 0.5, 0.2664], ["Pd", "1a", 0.3977, 0, 0.7497], ["Pd", "1b", 0.6822, 0.5, 0.8789], ["As", "1a", 0.2707, 0, 0.4318], ["As", "1a", 0.8085, 0, 0.672], ["As", "1b", 0.2882, 0.5, 0.96], ["As", "1b", 0.7862, 0.5, 0.2123]], "relaxed_in": "r²SCAN", "starting_structure": "a calculated one from the Open Quantum Materials Database"}, "values": {"mean_charges_e": {"Zr": 1.66, "Ti": 1.45, "Ni": -0.1, "Pd": -0.46, "As": -0.86}, "charges_of_unlike_sites_e": {"Ti1": 1.41, "Ti2": 1.49, "Ni1": -0.07, "Ni2": -0.13, "Pd1": -0.38, "Pd2": -0.53, "As1": -0.8, "As2": -0.62, "As3": -0.95, "As4": -1.07}, "mean_basin_volumes_Å3": {"Zr": 13.4, "Ti": 10.6, "Ni": 12.9, "Pd": 17.8, "As": 20.5}}, "ground_state": {"method": "r²SCAN", "program": "our DFT code", "energy_above_hull_meV_per_atom": 37, "magnetic_order": "none"}, "run_times": {"this_property": ["Our DFT code, r²SCAN single point with Bader charges (11 atoms, 480 k-points): 48 s on 16 vCPUs (Intel Xeon)."]}}